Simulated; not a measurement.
{"formula": "Cu2ZnGeS4", "space_group": "I-42m", "property": "Seebeck coefficient against doping and temperature", "of": {"carriers": "holes"}, "method": {"name": "Boltzmann equation at a constant relaxation time, on r²SCAN's bands with spin–orbit coupling", "program": "The DFT code and BoltzTraP2 26.3.1", "known_error": "In our tests on 18 doped crystals with gaps under 1 eV in r²SCAN, it missed 76 measured coefficients by 24 μV/K in the median, and nine in ten by under 100."}, "notes": ["BoltzTraP2 interpolated the bands from 160 k-points that symmetry leaves distinct, and misses further points near the edges by about 2 meV.", "Each mass is that of one parabolic band with as many holes and the same conductivity or Seebeck coefficient. Those are of the holes alone, and count the undoped crystal's own among them.", "The values without an axis are for grains of all orientations side by side.", "While one sign of carrier conducts, the coefficient depends on how the relaxation time changes with energy, and not on its length. The second set of values has scattering in proportion to the density of states, which in doped crystals missed measurements by more, nearly always falling short, and sometimes had the wrong sign.", "Doping only moves the Fermi level in the static crystal's bands, which is crude at 10²¹ per cm³. Phonon drag and polarons are left out, and whether the crystal can be so doped or so heated isn't calculated.", "The remaining notes are on the crystal's structure and ground state.", "r²SCAN puts Cu's and Ag's filled d levels too high, so such a compound's gap is typically 0.6 to 1.1 eV too narrow, and can close."], "caution": "Some of these results are doubtful; see the notes after them.", "values": {"net_doping_per_cm3": [1e+18, 1e+19, 1e+20, 1e+21], "seebeck_coefficient_microvolt_per_K": {"300 K": [544, 349, 173, 68], "600 K": [662, 468, 278, 129], "900 K": [141, 525, 348, 177]}, "seebeck_coefficient_with_scattering_by_density_of_states_microvolt_per_K": {"300 K": [443, 254, 104, 23], "600 K": [519, 370, 186, 51], "900 K": [-416, 228, 246, 87]}, "seebeck_coefficient_by_axis_microvolt_per_K": {"a": {"300 K": [547, 352, 175, 68], "600 K": [665, 470, 280, 132], "900 K": [130, 528, 352, 182]}, "c": {"300 K": [539, 344, 168, 68], "600 K": [658, 463, 273, 124], "900 K": [167, 518, 339, 167]}}, "conductivity_over_relaxation_time_1e18_per_ohm_m_s": {"300 K": [0.033, 0.32, 3.1, 26], "600 K": [0.029, 0.29, 2.8, 24], "900 K": [0.057, 0.25, 2.4, 22]}, "conductivity_over_relaxation_time_by_axis_1e18_per_ohm_m_s": {"a": {"300 K": [0.033, 0.33, 3.2, 27], "600 K": [0.03, 0.29, 2.9, 25], "900 K": [0.06, 0.26, 2.6, 23]}, "c": {"300 K": [0.032, 0.32, 3.0, 24], "600 K": [0.027, 0.27, 2.6, 22], "900 K": [0.05, 0.23, 2.2, 19]}}, "undoped_seebeck_coefficient_microvolt_per_K": {"600 K": -386, "900 K": -244}, "undoped_seebeck_coefficient_with_scattering_by_density_of_states_microvolt_per_K": {"600 K": -628, "900 K": -411}, "undoped_seebeck_coefficient_by_axis_microvolt_per_K": {"a": {"600 K": -392, "900 K": -256}, "c": {"600 K": -371, "900 K": -213}}, "undoped_conductivity_over_relaxation_time_1e18_per_ohm_m_s": {"600 K": 0.0028, "900 K": 0.066}, "undoped_conductivity_over_relaxation_time_by_axis_1e18_per_ohm_m_s": {"a": {"600 K": 0.0029, "900 K": 0.07}, "c": {"600 K": 0.0025, "900 K": 0.056}}, "undoped_carriers_of_each_sign_per_cm3": {"600 K": 2e+16, "900 K": 6.4e+17}, "fermi_level_below_the_valence_band_top_eV": {"300 K": [-0.09, -0.03, 0.05, 0.2], "600 K": [-0.25, -0.13, 0.0, 0.17], "900 K": [-0.42, -0.26, -0.08, 0.13]}, "conductivity_mass_in_electron_masses": {"300 K": [0.86, 0.87, 0.9, 1.1], "600 K": [0.99, 0.99, 1.0, 1.2], "900 K": [1.1, 1.1, 1.2, 1.3]}, "seebeck_mass_in_electron_masses": {"300 K": [1.5, 1.5, 1.6, 2.3], "600 K": [1.9, 1.9, 2.0, 2.5], "900 K": [2.3, 2.3, 2.3, 2.6]}, "highest_power_factor_over_relaxation_time_1e10_W_per_m_K2_s": {"300 K": 12, "600 K": 41, "900 K": 69}, "doping_at_that_power_factor_per_cm3": {"300 K": 1e+21, "600 K": 1e+21, "900 K": 1e+21}, "seebeck_coefficient_at_that_power_factor_microvolt_per_K": {"300 K": 68, "600 K": 129, "900 K": 177}, "with_a_coefficient_of_at_least_100_microvolt_per_K": {"highest_power_factor_over_relaxation_time_1e10_W_per_m_K2_s": {"300 K": 11}, "doping_at_that_power_factor_per_cm3": {"300 K": 4e+20}, "seebeck_coefficient_at_that_power_factor_microvolt_per_K": {"300 K": 101}}, "gap_of_these_bands_eV": 0.76}, "structure": {"cell": {"a": 5.28, "c": 10.626}, "sites": [["Cu", "4d", 0, 0.5, 0.25], ["Zn", "2a", 0, 0, 0], ["Ge", "2b", 0, 0, 0.5], ["S", "8i", 0.2422, 0.2422, 0.373]], "relaxed_in": "r²SCAN", "starting_structure": "a calculated one from the Materials Project"}, "ground_state": {"method": "r²SCAN", "program": "dft", "energy_above_hull_meV_per_atom": 0, "magnetic_order": "none"}, "notes_on_the_results": {"notes": ["The undoped crystal's own electrons and holes change the coefficient by 10 μV/K or more up to 10¹⁹ per cm³ at 900 K, and the second set's often at heavier doping and lower temperature too. Those values hang on the gap, and on giving electrons and holes the same relaxation time. r²SCAN usually makes a gap too narrow. HSE06 gives these bands a gap of 1.64 eV.", "The bands have a gap of 0.76 eV, against a gap of 0.78 eV without spin–orbit coupling.", "Within 0.3 eV of their top, the valence bands have maxima at Γ (one valley) and at Γ (one valley, 0.04 eV lower).", "The undoped values hang on the gap, and the coefficient above all on the assumption that electrons and holes have the same relaxation time. At 600 K they hold only for a perfect crystal, since a real one's defects can outnumber so few carriers. At 300 K the gap is too wide for the sums to give them.", "The highest power factor is sought among the dopings of 10¹⁷ to 10²¹ per cm³ that give the coefficient the carriers' own sign, and leave the Fermi level within 0.5 eV of the gap. At 300, 600 and 900 K it is still rising at one of those limits. At 300 K its coefficient is under 100 μV/K in size, so the carriers' own conduction of heat would leave a poor thermoelectric."]}, "run_times": {"this_property": ["r²SCAN+SOC single point with band energies, 3 runs (8 atoms, 147 k-points): from 17 s (bands at 30 k-points) to 50 s (bands at 108 k-points) on 16 vCPUs, summing to 1.7 min.", "r²SCAN+SOC single point with band energies (8 atoms, 147 k-points, bands at 3 k-points): 83 s on 4 vCPUs (Intel Xeon).", "BoltzTraP2, band interpolation and Boltzmann transport (8 atoms, 10 bands, 160 irreducible k-points): 15 s on 4 vCPUs (AMD EPYC).", "BoltzTraP2, band interpolation and search for valleys (8 atoms, 10 bands, 160 irreducible k-points): 18 s on 4 vCPUs (AMD EPYC).", "Together these used 34 vCPU-minutes."]}}